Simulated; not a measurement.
{"formula": "Rb2SnAs2", "space_group": "Ibam", "property": "Seebeck coefficient against doping and temperature", "of": {"carriers": "electrons"}, "method": {"name": "Boltzmann equation at a constant relaxation time, on HSE06's bands with spin–orbit coupling, as our own script fitted them to its levels and r²SCAN's", "program": "The DFT code and BoltzTraP2 26.3.1", "known_error": "In our only tests with gaps over 1 eV in r²SCAN, on three oxides and TiCoSb, whose gaps reach 2.2 eV, it fell short of all 14 measured coefficients, typically by a third."}, "notes": ["BoltzTraP2 interpolated the bands from 155 k-points that symmetry leaves distinct, and misses further points near the edges by about 4 meV.", "Each mass is that of one parabolic band with as many electrons and the same conductivity or Seebeck coefficient.", "The values without an axis are for grains of all orientations side by side.", "While one sign of carrier conducts, the coefficient depends on how the relaxation time changes with energy, and not on its length. The second set of values has scattering in proportion to the density of states, which in doped crystals missed measurements by more, nearly always falling short, and sometimes had the wrong sign.", "Doping only moves the Fermi level in the static crystal's bands, which is crude at 10²¹ per cm³. Phonon drag and polarons are left out, and whether the crystal can be so doped or so heated isn't calculated.", "The remaining notes are on the crystal's structure and ground state.", "The gap in r²SCAN+rVV10 is typically 20 to 30% too narrow, by our tests."], "caution": "Some of these results are doubtful; see the notes after them.", "structure": {"cell": {"a": 7.422, "b": 14.014, "c": 6.904}, "sites": [["Rb", "8j", 0.1599, 0.3548, 0], ["Sn", "4a", 0, 0, 0.25], ["As", "8j", 0.1826, 0.104, 0]], "relaxed_in": "r²SCAN+rVV10", "starting_structure": "a measured one from the Crystallography Open Database"}, "values": {"net_doping_per_cm3": [1e+18, 1e+19, 1e+20, 1e+21], "seebeck_coefficient_microvolt_per_K": {"300 K": [-284, -121, -109, -69], "600 K": [-476, -299, -200, -117], "900 K": [-638, -445, -280, -147]}, "seebeck_coefficient_with_scattering_by_density_of_states_microvolt_per_K": {"300 K": [-231, -73, 56, 48], "600 K": [-357, -172, -25, 70], "900 K": [-469, -274, -96, 31]}, "seebeck_coefficient_by_axis_microvolt_per_K": {"a": {"300 K": [-283, -118, -83, -44], "600 K": [-447, -267, -156, -76], "900 K": [-587, -393, -227, -102]}, "b": {"300 K": [-283, -117, -71, -54], "600 K": [-443, -262, -151, -91], "900 K": [-587, -394, -230, -117]}, "c": {"300 K": [-287, -126, -141, -80], "600 K": [-511, -337, -239, -133], "900 K": [-679, -485, -314, -163]}}, "conductivity_over_relaxation_time_1e18_per_ohm_m_s": {"300 K": [0.14, 1.3, 6.9, 30], "600 K": [0.081, 0.74, 4.9, 26], "900 K": [0.042, 0.41, 3.6, 24]}, "conductivity_over_relaxation_time_by_axis_1e18_per_ohm_m_s": {"a": {"300 K": [0.13, 1.2, 5.5, 16], "600 K": [0.067, 0.6, 3.5, 13], "900 K": [0.029, 0.28, 2.2, 11]}, "b": {"300 K": [0.12, 1.1, 5.0, 13], "600 K": [0.064, 0.57, 3.2, 12], "900 K": [0.027, 0.26, 2.1, 11]}, "c": {"300 K": [0.17, 1.6, 10, 60], "600 K": [0.11, 1.1, 7.9, 54], "900 K": [0.071, 0.7, 6.4, 51]}}, "undoped_seebeck_coefficient_microvolt_per_K": {"900 K": -641}, "undoped_seebeck_coefficient_with_scattering_by_density_of_states_microvolt_per_K": {"900 K": -882}, "undoped_seebeck_coefficient_by_axis_microvolt_per_K": {"a": {"900 K": -672}, "b": {"900 K": -597}, "c": {"900 K": -646}}, "undoped_conductivity_over_relaxation_time_1e18_per_ohm_m_s": {"900 K": 0.0003}, "undoped_conductivity_over_relaxation_time_by_axis_1e18_per_ohm_m_s": {"a": {"900 K": 0.0002}, "b": {"900 K": 0.0002}, "c": {"900 K": 0.00051}}, "undoped_carriers_of_each_sign_per_cm3": {"900 K": 5700000000000000.0}, "fermi_level_above_the_conduction_band_bottom_eV": {"300 K": [-0.01, 0.08, 0.21, 0.31], "600 K": [-0.13, 0.0, 0.14, 0.29], "900 K": [-0.31, -0.13, 0.05, 0.27]}, "conductivity_mass_in_electron_masses": {"300 K": [0.2, 0.21, 0.41, 0.94], "600 K": [0.35, 0.38, 0.58, 1.1], "900 K": [0.66, 0.68, 0.79, 1.2]}, "seebeck_mass_in_electron_masses": {"300 K": [0.19, 0.21, 0.86, 2.4], "600 K": [0.44, 0.5, 1.0, 2.2], "900 K": [1.0, 1.1, 1.3, 2.0]}, "highest_power_factor_over_relaxation_time_1e10_W_per_m_K2_s": {"300 K": 18, "600 K": 37, "900 K": 53}, "doping_at_that_power_factor_per_cm3": {"300 K": 5e+20, "600 K": 8e+20, "900 K": 9e+20}, "seebeck_coefficient_at_that_power_factor_microvolt_per_K": {"300 K": -96, "600 K": -131, "900 K": -154}, "with_a_coefficient_of_at_least_100_microvolt_per_K": {"highest_power_factor_over_relaxation_time_1e10_W_per_m_K2_s": {"300 K": 18}, "doping_at_that_power_factor_per_cm3": {"300 K": 5e+20}, "seebeck_coefficient_at_that_power_factor_microvolt_per_K": {"300 K": -101}}, "gap_of_these_bands_eV": 1.59}, "ground_state": {"method": "r²SCAN+rVV10", "program": "dft", "energy_above_hull_meV_per_atom": 0, "magnetic_order": "none"}, "notes_on_the_results": {"notes": ["The bands are r²SCAN's, corrected by a fit to HSE06's own levels at 36 k-points. Near the edges the fit misses a point that is left out of it by about 8 meV, on average.", "The bands have a gap of 1.59 eV, against a gap of 1.28 eV in r²SCAN with spin–orbit coupling.", "Within 0.3 eV of their bottom, the conduction bands have minima at Γ (one valley) and at a point near k = (0, 1, 0.37) (2 valleys, 0.22 eV higher). Here k is in the reciprocal axes of the conventional cell. Near the valence band's top the fit misses one of HSE06's own levels by 30 meV. Valleys with a barrier of under 15 meV between them count as one.", "The undoped values hang on the gap, and the coefficient above all on the assumption that electrons and holes have the same relaxation time. At 900 K they hold only for a perfect crystal, since a real one's defects can outnumber so few carriers. At 900 K the coefficient can be tens of μV/K off, since the sums count no state over 18 kT from the Fermi level. At 300 and 600 K the gap is too wide for the sums to give them.", "The highest power factor is sought among the dopings of 10¹⁷ to 10²¹ per cm³ that give the coefficient the carriers' own sign, and leave the Fermi level within 0.5 eV of the gap. At 300 K its coefficient is under 100 μV/K in size, so the carriers' own conduction of heat would leave a poor thermoelectric."]}, "run_times": {"this_property": ["r²SCAN single point, 2 runs (10 atoms): 9 s (32 k-points) and 14 s (135 k-points) on 4 vCPUs (AMD EPYC).", "r²SCAN single point with band energies (10 atoms, 32 k-points, bands at 61 k-points): 9 s on 16 vCPUs (AMD EPYC).", "r²SCAN single point with band energies, 2 runs (10 atoms, 32 k-points): 10 s (bands at 11 k-points) and 17 s (bands at 23 k-points) on 4 vCPUs (AMD EPYC).", "r²SCAN+SOC single point with band energies, 8 runs (10 atoms, 32 k-points): from 7 s (bands at 8 k-points) to 41 s (bands at 84 k-points) on 16 vCPUs (AMD EPYC), summing to 3.1 min.", "Gaussian-process model of a hybrid's correction to the bands, 3 runs: 1 to 2 s each on 4 vCPUs, summing to 4 s.", "HSE06+SOC single point with band energies, 2 runs (10 atoms, 16 k-points, light settings): 79 s (bands at 12 k-points) and 2.0 min (bands at 18 k-points) on 16 vCPUs (AMD EPYC).", "BoltzTraP2, band interpolation and Boltzmann transport (10 atoms, 7 bands, 155 irreducible k-points): 3 s on 4 vCPUs (Intel Xeon).", "BoltzTraP2, band interpolation and search for valleys (10 atoms, 7 bands, 155 irreducible k-points): 2 s on 4 vCPUs (Intel Xeon).", "Together these used 1.8 vCPU-hours."]}}